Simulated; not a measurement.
{"formula": "Sr2FeSbO6", "space_group": "Fm-3m", "property": "effective masses", "method": {"name": "r²SCAN+U without spin–orbit coupling or phonons, as the bare bands' conductivity masses, averaged over each edge's carriers at 300 K", "program": "The DFT code and BoltzTraP2 26.3.1"}, "notes": ["The distance to the next band is the least at one k-point, among the states within 0.1 eV of the edge.", "The masses are averaged over magnetic domains.", "The moments are held in their order, which a real crystal may have lost at 300 K. Another order, even of nearly the same energy, can halve or double a heavy mass.", "These masses can depend strongly on the U, and with the same U two codes differed by a quarter in one of our tests. Real carriers in such a crystal may hop as small polarons, which are left out.", "The remaining notes are on the crystal's structure and ground state.", "In our tests on oxides, the gap in r²SCAN with a U missed measured ones by 0.5 eV on average, and was about as often too wide as too narrow.", "r²SCAN+U can choose the wrong magnetic order, or give one to a crystal that really has none."], "caution": "Some of these results are doubtful; see the notes after them.", "structure": {"cell": {"a": 7.939}, "sites": [["Sr", "8c", 0.25, 0.25, 0.25], ["Fe", "4a", 0, 0, 0], ["Sb", "4b", 0.5, 0.5, 0.5], ["O", "24e", 0.2519, 0, 0]], "relaxed_in": "r²SCAN+U (U = 2.5 eV on Fe)", "starting_structure": "a calculated one from the Open Quantum Materials Database"}, "values": {"electron_mass_mₑ": 5.1, "electron_density_of_states_mass_mₑ": 6.9, "effective_density_of_conduction_states_at_300_K_per_cm3": 4.6e+20, "distance_to_the_next_conduction_band_of_its_spin_eV": 0.02, "hole_mass_mₑ": 0.84, "hole_density_of_states_mass_mₑ": 2.1, "effective_density_of_valence_states_at_300_K_per_cm3": 7.4e+19, "distance_to_the_next_valence_band_of_its_spin_eV": 0.21}, "ground_state": {"method": "r²SCAN+U", "program": "dft", "energy_above_hull_meV_per_atom": 8, "magnetic_order": "antiferromagnetic"}, "notes_on_the_results": {"notes": ["The magnetic cell is twice as large as the crystal's primitive cell. That folds the bands, so the next band can be the same one, brought from another wavevector.", "The remaining notes are on the crystal's structure and ground state.", "The crystal lies 8 meV per atom above another structure of this formula, one from Alexandria in space group P2_1/c."], "on_the_method": {"known_error": "We have no test on magnets or on bands as narrow as its electrons', whose masses depend strongly on the functional and the U, and whose real carriers often hop as small polarons."}}, "run_times": {"this_property": ["r²SCAN+U single point with band energies, 7 runs (20 atoms, 150 k-points, spin-polarised): from 10 s (bands at 2 k-points) to 61 s (bands at 320 k-points) on 16 vCPUs (AMD EPYC), summing to 3.2 min.", "BoltzTraP2, band interpolation and Boltzmann transport (20 atoms, 18 bands, 438 irreducible k-points): 24 s on 4 vCPUs (AMD EPYC).", "Together these used 53 vCPU-minutes."]}}